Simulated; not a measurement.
{"formula": "InNb3O9", "space_group": "P2_1", "property": "band gap", "method": {"name": "HSE06, without phonons or spin–orbit coupling, but for the values that name the coupling", "program": "dft"}, "notes": ["HSE06's band edges were sought on its k-mesh, at points where the ground state's bands lie at or near their edges, and where its own levels pointed to a narrower gap. So a place that symmetry doesn't fix is usually taken from those bands, and is only rough.", "Coordinates of k are in the reciprocal axes of the conventional cell."], "structure": {"cell": {"a": 5.095, "b": 7.496, "c": 8.265, "beta": 91.67}, "sites": [["In", "2a", 0.0255, 0, 0.4447], ["Nb", "2a", 0.0096, 0.1989, 0], ["Nb", "2a", 0.4703, 0.7595, 0.6941], ["Nb", "2a", 0.482, 0.243, 0.7011], ["O", "2a", 0.1183, 0.9743, 0.9759], ["O", "2a", 0.1535, 0.6569, 0.7815], ["O", "2a", 0.1513, 0.2956, 0.7919], ["O", "2a", 0.248, 0.2903, 0.4734], ["O", "2a", 0.2661, 0.6808, 0.4715], ["O", "2a", 0.3224, 0.2919, 0.1246], ["O", "2a", 0.3306, 0.6679, 0.1184], ["O", "2a", 0.3201, 0.988, 0.6512], ["O", "2a", 0.3877, 0.9856, 0.3156]], "relaxed_in": "r²SCAN", "starting_structure": "a calculated one from the Alexandria database"}, "values": {"band_gap_eV": 4.29, "gap_type": "indirect", "valence_top_at": "near k = (0.01, 0.36, −0.49)", "conduction_bottom_at": "zone-boundary point k = (0.5, 0, −0.5)", "least_direct_gap_eV": 4.42, "least_direct_gap_at": "zone-boundary point k = (0.5, 0, −0.5)", "band_gap_with_spin_orbit_eV": 4.29}, "ground_state": {"method": "r²SCAN", "program": "dft", "energy_above_hull_meV_per_atom": 58, "band_gap_eV": 3.28, "magnetic_order": "none"}, "notes_on_the_results": {"notes": ["Spin–orbit coupling doesn't change the gap in r²SCAN on this structure, and so is taken not to change HSE06's."], "on_the_method": {"known_error": "In our tests on 35 oxides of early transition metals to which it gave over 4 eV, HSE06's gap was always wider than the measured one, mostly an edge of absorption, by 1.0 eV on average."}}, "run_times": {"this_property": ["HSE06 single point with band energies (26 atoms, 16 k-points, bands at 4 k-points): 37 s on 16 vCPUs (AMD EPYC).", "r²SCAN+SOC single point with band energies (26 atoms, 36 k-points, with a search for the band edges over many further k-points): 1.9 min on 16 vCPUs (AMD EPYC).", "Together these used 40 vCPU-minutes.", "Of these, the runs added for a study of the band edges with spin–orbit coupling (methods run: r²SCAN+SOC) used 30 vCPU-minutes.", "A calculation may also rest on runs that weren't added for it."]}}